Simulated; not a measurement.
{"formula": "Pr6Pd13Cd4", "space_group": "Im-3m", "property": "orbital make-up of the electronic states", "method": {"name": "r²SCAN, with Löwdin's projections of the states", "program": "our DFT code", "known_error": "In our tests on 61 crystals, our DFT code and VASP agreed within 0.05 eV on a centre and 1 point on a share nine times in ten, but another choice of orbitals often changes a share by 10 to 60% of itself, and typically moves a centre by 0.1 eV, or by 0.3 for an early metal's d and 0.7 for a metal's p."}, "notes": ["Our DFT code projects the states on free atoms' orbitals, made orthogonal by Löwdin's method, and our own script averages over energy, so counts and shares are approximate.", "A shell's centre is the mean energy of the middle 80% of its filled states, over all its element's atoms, and its marks are the means around their 10% and 90% points. Its count includes its share of the bonds, so a formally empty shell has one too.", "In our tests against measurement (in arXiv:1505.05245 and arXiv:2007.11150), r²SCAN put the d states of Zn and Cd 1.6 to 3.2 eV too high.", "Energies are from the Fermi level, and states are counted down to −12 eV, or −17 for Pr 5d and Cd 4d. A shell may have gaps between its marks, so its centre is a mean and needn't be a level. Weight in a distant band can pull a mark far out, and the centre too.", "Densities of states are of both spins, and are converged to about 5%, except beside narrow peaks and in dips. Those at the Fermi level are averaged over about 0.1 eV, so beside a steep edge they take in its tail.", "The rest of the states lies in shells that aren't named, such as most elements' outer s, or in no orbital, as between the atoms. Most metals' empty p shells aren't projected on, so their neighbours' counts and shares take in part of that weight.", "The d shell of Pr is wide enough to take in part of the neighbours' states, so its weight in the filled states and at the Fermi level can be too high.", "The remaining notes are on the crystal's structure and ground state.", "Pr is calculated as trivalent, with its 4f electrons held in the core, so their moment and levels are left out. Its PAW file is pslibrary's, regenerated with an added f projector that was set by agreement with VASP."], "structure": {"cell": {"a": 9.835}, "sites": [["Pr", "12e", 0.3026, 0, 0], ["Pd", "2a", 0, 0, 0], ["Pd", "24h", 0, 0.3396, 0.3396], ["Cd", "8c", 0.25, 0.25, 0.25]], "relaxed_in": "r²SCAN", "starting_structure": "a calculated one from the Materials Project"}, "values": {"filled_shells": {"Pr 5d": {"electrons_per_atom": 2.2, "centre_eV": -2.53, "lower_mark_eV": -4.7, "upper_mark_eV": -0.4}, "Pd 4d": {"electrons_per_atom": 9.4, "centre_eV": -3.03, "lower_mark_eV": -4.2, "upper_mark_eV": -1.7}, "Cd 4d": {"electrons_per_atom": 9.9, "centre_eV": -9.11, "lower_mark_eV": -9.2, "upper_mark_eV": -9.0}}, "states_at_the_fermi_level_per_eV_per_atom": 0.3, "mean_states_per_eV_per_atom_in_ranges_from_the_fermi_level": {"−1.5 to 0 eV": 0.44, "−0.3 to 0 eV": 0.33, "0 to 0.3 eV": 0.31, "0 to 1.5 eV": 0.62}, "shares_at_the_fermi_level_percent": {"Pr 5d": 48, "Pd 4d": 17, "the rest": 35}, "states_at_the_fermi_level_per_eV_per_atom_of_its_element": {"Pr 5d": 0.55, "Pd 4d": 0.089, "Cd 4d": 0.006}}, "ground_state": {"method": "r²SCAN", "program": "our DFT code", "energy_above_hull_meV_per_atom": 0, "magnetic_order_without_4f_moments": "none"}, "notes_on_the_results": {"notes": ["Within 1.5 eV of the Fermi level the density of states, per eV and atom and averaged over about 0.1 eV, is highest (1.31) at +1.05 eV. It stays above half of that from +0.63 to +1.23 eV. Within 1.5 eV of the Fermi level it is lowest (0.24) at −0.50 eV."]}, "run_times": {"this_property": ["Our DFT code, r²SCAN single point with density of states (23 atoms, 5×5×5 k-mesh, 10×10×10 k-mesh for the density of states): 86 s on 16 vCPUs (Intel Xeon)."]}}